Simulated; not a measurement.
{"formula": "WMoTe2Se2", "space_group": "P-3m1", "property": "band gap under pressure", "method": {"name": "r²SCAN+rVV10, from cells of slightly less and more volume with the shape and atoms relaxed, at 0 K", "program": "dft", "known_error": "In our tests of r²SCAN on nine mostly stiff crystals without moments, the gap's dE/d ln V was on average 1.0 eV from the measured one and its dE/dP 7 meV per GPa, though a soft crystal's error per GPa can be many times that."}, "notes": ["Its molecules, chains or layers are only weakly bound to one another, so the modulus, and any slope per GPa, is rough.", "The slopes leave out spin–orbit coupling, which can change them.", "The remaining notes are on the crystal's structure and ground state.", "Without spin–orbit coupling, a narrow gap in r²SCAN+rVV10 of a compound of Sb, Te, Hg or Tl can be too wide as well as too narrow."], "values": {"gap_slope_with_pressure_meV_per_GPa": 32.7, "gap_slope_with_log_volume_eV": -1.2, "least_direct_gap_slope_with_log_volume_eV": -1.23, "hydrostatic_bulk_modulus_GPa": 36.6}, "structure": {"cell": {"a": 3.412, "c": 27.416}, "sites": [["W", "2d", "1/3", "2/3", 0.1181], ["Mo", "2d", "1/3", "2/3", 0.6319], ["Te", "2d", "1/3", "2/3", 0.3009], ["Te", "2d", "1/3", "2/3", 0.4354], ["Se", "2d", "1/3", "2/3", 0.8225], ["Se", "2d", "1/3", "2/3", 0.9412]], "relaxed_in": "r²SCAN+rVV10", "starting_structure": "a calculated one from the Alexandria database"}, "ground_state": {"method": "r²SCAN+rVV10", "program": "dft", "energy_above_hull_meV_per_atom": 35, "band_gap_eV": 0.74, "band_gap_with_spin_orbit_eV": 0.65, "magnetic_order": "none"}, "notes_on_the_results": {"notes": ["With 2% less and more volume (steps of 0.02 in ln V), and the shape and atoms relaxed, the pressure changes by +0.82 and −0.64 GPa, which is a bulk modulus of 36.6 GPa. Each 1% of volume changes a by 0.13% and c by 0.73%.", "The r²SCAN+rVV10 gap changes by +23 meV when squeezed and by −25 meV when stretched, so dE/d ln V is −1.20 eV and dE/dP is 32.7 meV per GPa.", "The least direct gap changes by +25 meV when squeezed and by −25 meV when stretched, so its dE/d ln V is −1.23 eV and its dE/dP is 33.7 meV per GPa."]}, "run_times": {"this_property": ["r²SCAN+rVV10 relaxation in a fixed cell, 5 runs (12 atoms, 144 k-points): from 6 s (3 steps) to 18 s (4 steps) on 16 vCPUs, summing to 60 s.", "r²SCAN+rVV10 single point with band energies, 3 runs (12 atoms, 144 k-points, bands at 27 k-points): 6 to 11 s each on 16 vCPUs, summing to 25 s.", "Together these used 23 vCPU-minutes."]}}